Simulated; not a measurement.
{"formula": "BaPuO3", "space_group": "Pm-3m", "property": "orbital make-up of the electronic states", "method": {"name": "r²SCAN+U (U = 1 eV on Pu), with Löwdin's projections of the states", "program": "dft", "known_error": "We haven't tested it with a U on an f shell, and without a U another choice of orbitals often changes a share by 10 to 60% of itself, and typically moves a centre by 0.1 eV, or by 0.3 for an early metal's d and 0.7 for a metal's p."}, "notes": ["The DFT code projects the states on free atoms' orbitals, made orthogonal by Löwdin's method, and our own script averages over energy, so counts and shares are approximate.", "A shell's centre is the mean energy of the middle 80% of its filled states, over all its element's atoms, and its marks are the means around their 10% and 90% points. Its count includes its share of the bonds, so a formally empty shell has one too.", "What a shell has below the lowest energy that is counted, as in the 2s bands of N, O and F, is left out, so its count can be short.", "Energies are from the valence-band top, and states are counted down to −12 eV, or −17 for Ba 5p. A shell may have gaps between its marks, so its centre is a mean and needn't be a level. Weight in a distant band can pull a mark far out, and the centre too.", "The U lowers the filled states of the shell that it acts on and raises the empty ones, so these figures depend on its size.", "In reality the 5f states of Pu are much changed by spin–orbit coupling and by correlation, which are left out, so their figures are only a rough guide.", "The shares of the highest filled and the lowest empty state are means over any states that are degenerate with them. Those within 0.3 eV can differ, since a flatter band nearby can outweigh that state.", "The rest of the states lies in shells that aren't named, such as most elements' outer s, or in no orbital, as between the atoms. Most metals' empty p shells aren't projected on, so their neighbours' counts and shares take in part of that weight.", "The empty d shell of Ba is projected on for the shares, and not for the counts.", "The d shells of Ba and Pu are wide enough to take in part of the neighbours' states, so their weight in the filled states can be too high.", "These states are calculated without spin–orbit coupling, which would split Ba 5p.", "The remaining notes are on the crystal's structure and ground state.", "A real form can lie above another if it is made at high pressure or temperature. DFT can also misrank two forms, as r²SCAN puts rutile above anatase, and hcp Co above bcc.", "With spin–orbit coupling a gap in r²SCAN+U is usually too narrow, so it needn't be nearer the real one than the gap without.", "r²SCAN+U can choose the wrong magnetic order, or give one to a crystal that really has none."], "caution": "The crystal's structure or ground state is in some doubt; see the notes after the results.", "values": {"filled_shells": {"Ba 5p": {"electrons_per_atom": 5.9, "centre_eV": -12.81, "lower_mark_eV": -12.9, "upper_mark_eV": -12.7}, "Pu 6d": {"electrons_per_atom": 1.5, "centre_eV": -3.77, "lower_mark_eV": -4.5, "upper_mark_eV": -2.7}, "Pu 5f": {"electrons_per_atom": 4.8, "centre_eV": -1.19, "lower_mark_eV": -3.3, "upper_mark_eV": -0.1}, "O 2p": {"electrons_per_atom": 4.8, "centre_eV": -2.96, "lower_mark_eV": -4.2, "upper_mark_eV": -1.6}}, "shares_within_0.3_eV_of_the_valence_band_top_percent": {"Pu 5f": 77, "O 2p": 19, "Ba 5d": 1, "the rest": 2}, "shares_within_0.3_eV_of_the_conduction_band_bottom_percent": {"Pu 5f": 86, "O 2p": 9, "Ba 5d": 2, "Pu 6d": 1, "the rest": 3}, "shares_of_the_highest_filled_state_percent": {"Pu 5f": 78, "O 2p": 18, "Ba 5d": 1, "the rest": 3}, "shares_of_the_lowest_empty_state_percent": {"Pu 5f": 88, "Ba 5d": 6, "O 2p": 5, "the rest": 1}}, "structure": {"cell": {"a": 4.416}, "sites": [["Ba", "1a", 0, 0, 0], ["Pu", "1b", 0.5, 0.5, 0.5], ["O", "3c", 0, 0.5, 0.5]], "relaxed_in": "r²SCAN+U (U = 1 eV on Pu)", "starting_structure": "a calculated one from the Materials Project"}, "ground_state": {"method": "r²SCAN+U", "program": "dft", "energy_above_hull_meV_per_atom": 43, "magnetic_order": "antiferromagnetic"}, "notes_on_the_results": {"notes": ["The highest energy at which Ba 5p holds most of the states is −12.67 eV, and the next band begins 7.95 eV above that.", "The remaining notes are on the crystal's structure and ground state.", "The crystal lies 43 meV per atom above another structure of this formula, a measured one (COD 2107061) in space group Pnma.", "The ground state's moments on plutonium are the spins alone, without the orbital moments that spin–orbit coupling brings. The real moments on plutonium, and their order, may be quite different, or they may vanish.", "In rougher runs, whose k-points may differ, another magnetic order lies only 1.5 meV per Pu above the one that is given, and has a gap in r²SCAN+U that is about 0.3 eV narrower.", "An order of the f orbitals strains the crystal by up to 0.7%, which is averaged out in the structure that is given.", "The electrons with a U may settle in several states, and this is the lowest that a search found in this cell."]}, "run_times": {"this_property": ["r²SCAN+U single point with density of states, 2 runs (10 atoms, 5×5×5 k-mesh, 11×11×11 k-mesh for the density of states, spin-polarised): 19 to 20 s each on 16 vCPUs (AMD EPYC).", "Of these, the runs added for the analysis of the shells (methods run: r²SCAN+U) used 5.3 vCPU-minutes.", "Of these, the runs added for the analysis of the band edges (methods run: r²SCAN+U) used 5.1 vCPU-minutes.", "A calculation may also rest on runs that weren't added for it."]}}